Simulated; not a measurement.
{"formula": "Sc8IrSn2", "space_group": "C2/m", "property": "plasma frequency and Fermi velocity", "method": {"name": "r²SCAN", "program": "The DFT code and BoltzTraP2 26.3.1", "known_error": "In our tests on 28 metals, its plasma frequencies missed the measured ones by 13% in the median and were mostly too high, most of all in the magnets Fe and FeSn, at 1.7 and 2.6 times the measured."}, "notes": ["BoltzTraP2 interpolated the bands from 314 irreducible k-points. The sums over the Fermi surface are at 300 K, without spin–orbit coupling. The plasma frequency is Drude's, unscreened. All electrons are taken to have one mean free path λ, which isn't calculated. Correlations that make electrons heavier are left out.", "These are the figures of the magnetic order that is given, and can change much with that order."], "caution": "The crystal's structure or ground state is in some doubt; see the notes after the results.", "values": {"plasma_frequency_eV": 1.36, "rms_fermi_velocity_1e5_m_per_s": 1.57, "resistivity_times_mean_free_path_1e-16_ohm_m2": 44.8, "lowest_plasma_frequency_eV": 1.21, "highest_plasma_frequency_eV": 1.55, "resistivity_times_mean_free_path_along_best_axis_1e-16_ohm_m2": 35.6, "resistivity_times_mean_free_path_along_worst_axis_1e-16_ohm_m2": 56.3}, "structure": {"cell": {"a": 18.21, "b": 4.696, "c": 6.155, "beta": 107.09}, "sites": [["Sc", "4i", 0.0882, 0, 0.458], ["Sc", "4i", 0.1456, 0, 0.0098], ["Sc", "4i", 0.2771, 0, 0.6757], ["Sc", "4i", 0.479, 0, 0.209], ["Ir", "2a", 0, 0, 0], ["Sn", "4i", 0.3213, 0, 0.249]], "relaxed_in": "r²SCAN", "starting_structure": "a calculated one from the Alexandria database"}, "ground_state": {"method": "r²SCAN", "program": "dft", "energy_above_hull_meV_per_atom": 96, "magnetic_order": "antiferromagnetic"}, "notes_on_the_results": {"notes": ["The plasma frequency is 1.55 eV at 35° from [101], 1.29 along b and 1.21 at 19° from [10−1], with a root mean square of 1.36. On their own k-mesh, these sums have 0.66 states per eV and atom at the Fermi level.", "The resistivity times λ is 35.6 × 10⁻¹⁶ Ω m² at 33° from the normal to the ab plane, 47.6 along b and 56.3 at 16° from [10−1], with a harmonic mean of 44.8.", "The remaining notes are on the crystal's structure and ground state.", "DFT often gives a metal weak moments that the real one lacks, so this one's may not be real."]}, "run_times": {"this_property": ["r²SCAN single point with band energies, 5 runs (22 atoms, 216 k-points, spin-polarised): from 3.4 min (bands at 138 k-points) to 5.3 min (bands at 43 k-points) on 16 vCPUs, summing to 22 min.", "BoltzTraP2, band interpolation and Boltzmann transport, 3 runs (22 atoms, 28 bands): from 5 s (43 irreducible k-points) to 6 s (314 irreducible k-points) on 4 vCPUs (AMD EPYC), summing to 16 s.", "Together these used 6.0 vCPU-hours."]}}